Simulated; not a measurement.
{"property": "capture of carriers at a defect's level", "host": "β-Ga₂O₃", "formula": "Ga2O3", "space_group": "C2/m", "defect": "Li on a site of Ga next to Zn on a site of Ga", "symbol": "Li_Ga–Zn_Ga", "level": "(-1/-2)", "lies_on": "site 1 of Ga's 2 kinds (4 O at a mean 1.84 Å in the crystal) and site 1 of Ga's 2 kinds (4 O at a mean 1.84 Å in the crystal)", "method": "Every value is calculated by DFT, and not measured, in our plane-wave PAW DFT code. Each is under its method's name: the screened hybrid HSE06; DD-r²SCAN, which is r²SCAN with a share of 1/ε∞ = 0.265 of unscreened exact exchange; the middle-range hybrid HISS; or plain r²SCAN, whose gap is too narrow. The cell has 170 sites, on r²SCAN's lattice, with one mean-value k-point and smooth cutoffs centred on 510 eV (HSE06 and HISS) and 540 eV (DD-r²SCAN and r²SCAN). Each charge's start came from a search of many sites, shapes and spins in r²SCAN and HSE06, on an earlier build. HSE06 relaxed those starts. To find two states that a downhill path joins, one charge's structure is then given the other charge and relaxed. Each method relaxed both states at those spins, and followed each along the line through the minima, with closed shells kept unpolarised. Lower electronic states were searched for at both minima's structures, and not at the other points. The points take a looser SCF tolerance than the default, which moved a test's energy by under 0.2 meV. Where the carrier leaves its orbital on the defect, the difference of the two curves is extended as a straight line. Levels have Kumagai and Oba's correction (Phys. Rev. B 89, 195205), and count from that method's own band edges. The ions beyond the cell are added, as a second vibration that a point charge displaces, to the relaxation energies, Huang–Rhys factors, light, barriers and cross-sections. Cross-sections follow Alkauskas, Yan and Van de Walle (Phys. Rev. B 90, 075202), on each method's anharmonic curves. All take HSE06's electron–phonon coupling with the bands within 26 meV of the edge, uncorrected for the cell's charge, and a point charge's Sommerfeld factor at HSE06's harmonic mean mass. That analysis is by our own code. There is no spin–orbit coupling, dispersion term, vibrational entropy or narrowing of the gap by vibrations.", "lab_check": {"result": "This kind missed most of the marks that were set before it was compared with measurements. Only its levels passed. The figures are HSE06's, mostly for Si, Ge and GaN, and no gate oxide or silicon nitride was checked.", "levels": "Passed in HSE06 and DD-r²SCAN, and missed in the other two. 55 of 57 were found, and missed by 0.13 eV on average (10% of the gap), and by up to 0.67. DD-r²SCAN's missed by 0.13, HISS's by 0.18 and r²SCAN's by 0.28. Differences within a host missed by 0.14 eV, which is 90% of their mean size, though those over 0.2 eV had the right sign in 93% of pairs. The only three in oxides (Ga₂O₃ and ZnO) were all about 0.4 eV too shallow (34 to 71% of their depth). HSE06's gaps of GaN and AlN are 8% too narrow, and the other hybrids' 5 to 16% too wide. Oxides' gaps may be further off.", "relaxation_energies": "Missed. 20 were too large by 0.17 eV on average (53% of the measured mean), as an offset and not a factor, and the other hybrids' were larger still. In GaN about 0.07 eV of that comes from how the measured ones are defined. Changes within a host were good to 28%, and those over 0.1 eV had the right sign in 96% of pairs. Ten phonon energies were 37% too low, largely as they leave out the ions beyond the cell.", "light": "Missed. All 16 energies were too low, by 0.45 eV on average (17%; DD-r²SCAN's missed by 12% and HISS's by 11%) and by up to 1.3 in ZnO, though changes over 0.2 eV within a host all had the right sign. Ten widths in GaN were within 11% on average, but their order was unreliable.", "cross_sections": "Missed badly. 30 of 44 got a value. The 16 that release under three times their relaxation energy were off by a median factor of 10, and by up to 10⁵. The other 14 were off by a median factor of about 6,000, and by up to 10¹⁰ or more, nearly all too low, as were all 7 at attractive centres.", "barriers": "Missed. The cross-sections' own had a value for only 11, which missed by 0.02 eV on average, or as much as their size. Of the 16 classical barriers on the curves, 8 were under 0.1 eV, and the rest were 0.12 to 2.3 eV. So a high barrier or a small cross-section here doesn't show that the real capture is slow."}, "known_error": "A random sample, of 69 levels of 25 defects, was repeated in HSE06 in a cell about twice as large, at one k-point. In gaps over 2 eV the levels moved by 0.3% of the gap on average, the relaxation energies by 1.5% of their mean and the barriers by 5% of theirs. In narrower gaps those were 1.3%, 7% and 27%, the last mostly in a few cases. Cross-sections typically moved under twofold, but at worst by over 10⁵ (in Ge). By the later, fuller set of those repeats, about one in nine distances between the minima, and one in seven Huang–Rhys factors, moved by 10% or more. Searching 26 crossings in all coordinates changed their barriers by about 20% of their mean, and lowered 5 by over 0.1 eV. In a small cell, VASP's HSE06 repeated 172 sums of the two relaxation energies to 0.3% of their mean in the wider gaps, and to 0.5% in the narrower. In one more it ended in another electronic state, and was 55% higher. A barrier that rests on an extended curve is rough. Searching 61 defects again, with three times the random moves, found a lower state at 7 of their 183 stable charges (4%).", "definitions": "Q is the mass-weighted distance along the straight line from the higher charge's minimum (x = 0) to the lower's (x = 1). A charge's relaxation energy is its energy at the other's structure above its own minimum. Its phonon energy is from the cell's curvature along Q about that minimum, and its Huang–Rhys factor counts the phonons in its relaxation. A barrier on the curves is the least classical energy at which the two states meet, with the carrier at its band's edge. Tunnelling or a crossing off the line can make a real activation energy far lower, and a repulsive centre's field adds to it. Marcus's is (released − λ)²/4λ, for the mean relaxation energy λ, where the two are within twofold. A capture is inverted if it releases more than the final charge's relaxation energy. Light's energies are vertical ones, between the level and that band's edge. They're given where they lie in the gap and both charges keep the carrier on the defect, and don't show that it glows. A width is at half height, for a Gaussian. It takes one vibration along the line for all those in the cell, and so is narrower than they would give wherever soft and stiff ones both take part. A cross-section is for direct capture by many phonons alone, into one final structure, and is the coefficient over √(3kT/m), with the density-of-states mass. It leaves out capture through excited or hydrogen-like states, other vibrations, Auger capture and light, so a real one can be far larger. The carrier is taken to be in its band, though many oxides trap holes by themselves. A host's atom between the sites, with an empty site beside it, has sometimes just swung aside by about 1 Å, with its bonds whole. A small v is a vacancy.", "notes_with_values_in_HSE06_unless_they_name_another_method": ["In this host HSE06 traps a hole with no defect, about 0.24 eV from its band's edge. So a defect binds one only by as much as its level is deeper than that.", "Some of these results are doubtful; see the notes after them."], "band_gap_eV": {"HSE06": 4.21, "DD-r²SCAN": 5.54, "HISS": 5.39, "r²SCAN": 3.02}, "level_above_valence_band_eV": {"HSE06": 2.0, "DD-r²SCAN": 2.5, "HISS": 2.65, "r²SCAN": 0.82}, "distance_between_the_minima_u½Å": {"HSE06": 3.39, "DD-r²SCAN": 3.85, "HISS": 4.02, "r²SCAN": 3.48}, "longest_move_of_an_atom_Å": {"HSE06": 0.48, "DD-r²SCAN": 0.57, "HISS": 0.6, "r²SCAN": 0.48}, "part_of_each_relaxation_energy_from_ions_beyond_the_cell_eV": 0.3, "states": [{"charge": -1, "net_spin_μB": 0, "structure_in_HSE06": "One Li lies on a 4-fold site of Ga, with 4 O at 1.84 to 2.15 Å. One Zn lies on a 4-fold site of Ga, with 4 O at 1.89 to 2.15 Å. Those two atoms are 3.60 Å apart. Of the host's other atoms, these have drawn together: O–O from 2.81 to 1.46 Å.", "relaxation_energy_eV": {"HSE06": 2.16, "DD-r²SCAN": 2.65, "HISS": 3.26, "r²SCAN": 0.82}, "phonon_energy_meV": {"HSE06": 89, "DD-r²SCAN": 92, "HISS": 99, "r²SCAN": 80}, "Huang_Rhys_factor": {"HSE06": 25.0, "DD-r²SCAN": 29.0, "HISS": 34.0, "r²SCAN": 10.0}}, {"charge": -2, "net_spin_μB": 1, "structure_in_HSE06": "One Li lies on a 4-fold site of Ga, with 4 O at 1.85 to 1.96 Å. One Zn lies on a 4-fold site of Ga, with 4 O at 1.91 to 1.97 Å. Those two atoms are 3.56 Å apart.", "relaxation_is_a_rough_one_from_an_extended_curve_in": "HSE06, DD-r²SCAN, HISS and r²SCAN", "relaxation_energy_eV": {"HSE06": 4.01, "DD-r²SCAN": 4.31, "HISS": 4.55, "r²SCAN": 3.68}, "phonon_energy_meV": {"HSE06": 36, "DD-r²SCAN": 32, "HISS": 31, "r²SCAN": 30}, "Huang_Rhys_factor": {"HSE06": 110.0, "DD-r²SCAN": 130.0, "HISS": 140.0, "r²SCAN": 120.0}}], "electron_capture": {"reaction": "Li_Ga–Zn_Ga(-1) + e⁻ → Li_Ga–Zn_Ga(-2)", "centre": "repulsive", "energy_released_eV": {"HSE06": 2.2, "DD-r²SCAN": 3.04, "HISS": 2.74, "r²SCAN": 2.2}, "barrier_rests_on_an_extended_curve_in": "HSE06, DD-r²SCAN, HISS and r²SCAN", "barrier_on_the_curves_eV": {"HSE06": "0.0 to 0.3, by where the extension begins", "DD-r²SCAN": "0.0 to 0.1, by where the extension begins", "HISS": "0.1 to 0.2, by where the extension begins", "r²SCAN": "0.0 to 0.2, by where the extension begins"}, "Marcus's_barrier_eV": {"HSE06": 0.06, "DD-r²SCAN": 0.01, "HISS": 0.09}, "no_cross_section": "No usable electron–phonon coupling was obtained."}, "hole_capture": {"reaction": "Li_Ga–Zn_Ga(-2) + h⁺ → Li_Ga–Zn_Ga(-1)", "centre": "attractive", "energy_released_eV": {"HSE06": 2.0, "DD-r²SCAN": 2.5, "HISS": 2.65, "r²SCAN": 0.82}, "barrier_on_the_curves_eV": {"HSE06": 0.02, "DD-r²SCAN": 0.01, "r²SCAN": 0.0}, "Marcus's_barrier_eV": {"HSE06": 0.09, "DD-r²SCAN": 0.07, "HISS": 0.1}, "no_cross_section": "No usable electron–phonon coupling was obtained."}, "agreement_between_methods": {"the_level_lies": {"in the gap's lower half": "HSE06, DD-r²SCAN, HISS and r²SCAN"}, "the_electron's_capture_is": {"not inverted": "HSE06, DD-r²SCAN, HISS and r²SCAN"}, "the_hole's_capture_is": {"not inverted": "HSE06, DD-r²SCAN, HISS and r²SCAN"}, "range_of_λ_among_the_hybrids_as_percent_of_its_mean": 24}, "atoms_in_HSE06": {"orbital_that_takes_the_carrier": "By Löwdin's projections at x = 0.5 and one k-point, which can make like atoms differ, it has 45% on O8 (mostly p) and 39% on O7 (mostly p), and 1% on the half of the atoms that is furthest from the defect.", "bonds_and_near_distances_that_change_most_Å_from_-1_to_-2": ["O8–O7 1.456 → 2.321", "Ga2–O7 2.227 → 1.955", "O8–Ga3 2.174 → 1.979", "O8–Li1 2.152 → 1.965", "O7–Zn1 2.149 → 1.966", "Ga1–O7 1.962 → 1.836"], "columns": "atom | place at x = 0, in Å from the defect's middle | move to x = 1, in Å | moments at x = 0 and 1, in μB | Bader charges likewise", "nearest_atoms": ["Li1 | -0.78 0.00 -1.62 | 0.03 0.02 -0.01 | 0.00 0.00 | 0.89 0.89", "Zn1 | 0.78 0.00 1.62 | -0.08 0.06 -0.01 | 0.00 0.00 | 1.34 1.35", "O1 | 0.35 -1.43 -1.35 | 0.00 -0.01 -0.01 | 0.00 0.00 | -1.37 -1.37", "O2 | -1.16 0.09 -3.46 | -0.02 0.00 -0.01 | 0.00 0.01 | -1.38 -1.37", "O3 | 1.14 0.10 3.48 | 0.02 -0.01 0.01 | 0.00 0.00 | -1.33 -1.33", "O4 | -0.35 -1.50 1.39 | -0.01 -0.01 0.01 | 0.00 0.00 | -1.33 -1.33", "O5 | -2.15 0.11 -0.29 | 0.02 -0.03 0.00 | 0.00 0.00 | -1.36 -1.37", "O6 | 2.16 0.11 0.30 | -0.03 -0.01 0.00 | 0.00 0.00 | -1.33 -1.33", "O7 | -0.15 1.71 0.70 | -0.13 -0.03 0.37 | 0.00 0.29 | -0.72 -1.16", "O8 | 0.18 1.70 -0.71 | 0.11 -0.07 -0.46 | 0.00 0.63 | -0.71 -0.93", "Ga1 | 0.78 3.19 1.60 | -0.08 -0.06 0.02 | 0.00 0.00 | 1.96 1.97", "Ga2 | -2.36 1.55 0.96 | 0.12 0.00 0.02 | 0.00 0.00 | 2.02 2.04", "Ga3 | 2.33 1.57 -0.99 | -0.07 0.00 -0.02 | 0.00 0.01 | 2.03 2.04"]}, "curves_in_HSE06": {"columns": "x | Q in u½Å | the cell's energy in eV above its own minimum, of Li_Ga–Zn_Ga(-1) | of Li_Ga–Zn_Ga(-2). Brackets mark a point that the curve leaves out, as one charge's electrons are changing their state there or before it, and a dash one that wasn't obtained.", "points": ["-0.37 | -1.27 | 2.668 | (5.857)", "-0.30 | -1.01 | 1.449 | (4.640)", "-0.21 | -0.72 | 0.620 | (3.810)", "-0.16 | -0.54 | 0.324 | (3.513)", "0.00 | 0.00 | 0.000 | (3.162)", "0.25 | 0.85 | 0.421 | 1.807", "0.50 | 1.70 | 1.159 | 0.631", "0.75 | 2.55 | 1.643 | 0.128", "1.00 | 3.39 | 1.859 | 0.000", "1.25 | 4.25 | 2.006 | 0.093", "1.65 | 5.61 | 2.356 | 0.536", "2.11 | 7.16 | (3.144) | 1.389", "2.54 | 8.63 | – | 2.668"]}, "host_crystal": {"primitive_cell_Å": ["0.0000 3.0398 0.0000", "-1.3888 0.0000 5.6410", "6.1283 -1.5199 0.0022"], "supercell_matrix": [[-2, -2, -1], [-4, 1, 0], [1, -1, -2]], "nearest_image_Å": 12.6, "means_over_directions_in_r²SCAN": {"optical_permittivity": 3.78, "static_permittivity": 11.0, "mean_longitudinal_optical_phonon_meV": 80}, "masses_of_one_band_and_valley_in_HSE06": {"electron": {"density_of_states": 0.27, "harmonic_mean": 0.27}, "hole": {"density_of_states": 3.7, "harmonic_mean": 3.6}}}, "notes_on_the_results": {"notes_with_values_in_HSE06_unless_they_name_another_method": ["In r²SCAN the search's lowest Li_Ga–Zn_Ga(-1) had a net spin of 2 μB, but that method's values here are at HSE06's spin.", "At the other charge's structure Li_Ga–Zn_Ga(-1) has a lower electronic state than the one whose values are given: by 0.94 eV in HSE06 (net spin 2 μB), 1.49 eV in DD-r²SCAN (net spin 2 μB), 1.68 eV in HISS (net spin 2 μB) and 0.46 eV in r²SCAN (net spin 2 μB).", "This Li_Ga–Zn_Ga(-2) lies 0.18 eV above the lowest that was found at that charge, which lies on site 1 of Ga's 2 kinds (4 O at a mean 1.84 Å in the crystal) and site 2 of Ga's 2 kinds (6 O at a mean 2.00 Å in the crystal). The level between the two charges' lowest states, which needs a change of site, is at 1.82 eV from the valence band's edge.", "In the search for starts this pair at -2 lay above its separated parts at every Fermi level, so there it isn't bound, and would last only while they can't move."]}, "run_times": ["HSE06 relaxation and search for lower electronic states in our DFT code, 4 runs (170 atoms): 27 to 37 s each on one H100.", "HSE06 in our DFT code: both charges' relaxations, the points of both curves, and the searches for lower electronic states (170 atoms): 241 s on one H100.", "HSE06 relaxation of the perfect supercell, and band edges in the primitive cell, in our DFT code (170 atoms): 19 s on one H200.", "DD-r²SCAN in our DFT code: both charges' relaxations, the points of both curves, and the searches for lower electronic states (170 atoms): 367 s on one H100.", "DD-r²SCAN relaxation of the perfect supercell, and band edges in the primitive cell, in our DFT code (170 atoms): 17 s on one H200.", "HISS in our DFT code: both charges' relaxations, the points of both curves, and the searches for lower electronic states (170 atoms): 338 s on one H100.", "HISS relaxation of the perfect supercell, and band edges in the primitive cell, in our DFT code (170 atoms): 51 s on one H200.", "r²SCAN in our DFT code: both charges' relaxations, the points of both curves, and the searches for lower electronic states (170 atoms): 1,420 s on 32 vCPUs (AMD EPYC 9755).", "r²SCAN relaxation of the perfect supercell, and band edges in the primitive cell, in our DFT code (170 atoms): 20 s on 32 vCPUs (AMD EPYC)."]}